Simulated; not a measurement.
{"formula": "RbNa2Tl3Cl6", "space_group": "C2/m", "property": "band gap", "method": {"name": "HSE06, without phonons or spin–orbit coupling, but for the values that name the coupling", "program": "dft", "known_error": "In our tests on ten halides of Tl or Pb, HSE06 without spin–orbit coupling missed the measured gap by 0.3 eV on average, either way."}, "notes": ["The change that spin–orbit coupling makes to the gap is from HSE06 made self-consistent with it.", "In our tests on five halides of Tl or Pb, HSE06's gap with the coupling was 0.4 to 1.0 eV narrower than the measured one.", "Coordinates of k are in the reciprocal axes of the conventional cell."], "values": {"band_gap_eV": 4.19, "gap_type": "indirect", "valence_top_at": "zone-boundary point k = (1, 0, −0.5)", "conduction_bottom_at": "zone-boundary point k = (0.5, 0.5, 0)", "least_direct_gap_eV": 4.41, "least_direct_gap_at": "zone-boundary point k = (1, 0, −0.5)", "band_gap_with_spin_orbit_eV": 4.0, "least_direct_gap_with_spin_orbit_eV": 4.2}, "structure": {"cell": {"a": 19.004, "b": 4.285, "c": 8.789, "beta": 104.22}, "sites": [["Rb", "2a", 0, 0, 0], ["Na", "4i", 0.3256, 0, 0.6586], ["Tl", "2c", 0, 0, 0.5], ["Tl", "4i", 0.3376, 0, 0.1777], ["Cl", "4i", 0.1771, 0, 0.1145], ["Cl", "4i", 0.1762, 0, 0.567], ["Cl", "4i", 0.4743, 0, 0.733]], "relaxed_in": "r²SCAN+rVV10", "starting_structure": "a calculated one from the Alexandria database"}, "ground_state": {"method": "r²SCAN+rVV10", "program": "dft", "energy_above_hull_meV_per_atom": 44, "band_gap_eV": 3.56, "band_gap_with_spin_orbit_eV": 3.37, "magnetic_order": "none"}, "run_times": {"this_property": ["HSE06 single point with band energies, 2 runs (12 atoms): 7 s (15 k-points, bands at 2 k-points) and 18 s (25 k-points, bands at 8 k-points) on 16 vCPUs.", "HSE06+SOC single point with band energies (12 atoms, 15 k-points, bands at 2 k-points): 81 s on 16 vCPUs (Intel Xeon).", "Together these used 28 vCPU-minutes."]}}